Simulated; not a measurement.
{"formula": "C12H21NO2", "space_group": "P-1", "property": "Bader charges", "method": {"name": "r²SCAN+rVV10, with Bader's analysis of the density", "program": "our DFT code", "known_error": "In our tests on over 100 crystals, our DFT code's and VASP's mean charges of an element differed by 0.01 e in the median, and by about 0.3 e at most, in perchlorates, where our DFT code's match a calculation with all the electrons."}, "notes": ["Sites are numbered by element in the order of the structure's list, and are given only where an element's atoms differ by 0.05 e or more.", "A Bader charge is not an oxidation state: in a salt it's usually smaller, and in an alloy it also counts how the atoms share the space.", "Our own script averages the atoms' charges, and gives any maximum of the density on a bond between two like atoms of a non-metal or metalloid to those atoms.", "The remaining notes are on the crystal's structure and ground state.", "In a crystal of molecules, the gap in r²SCAN+rVV10 was typically 35 to 45% narrower than by G₀W₀ in our tests."], "values": {"mean_charges_e": {"C": 0.15, "H": 0.04, "O": -0.97, "N": -0.65}, "charges_of_unlike_sites_e": {"C1": 1.01, "C2": 0.0, "C3": 0.02, "C4": 0.63, "C5": 0.01, "C6": 0.03, "C7": 0.02, "C8": 0.03, "C9": 0.01, "C10": 0.02, "C11": 0.01, "C12": 0.03, "H1": 0.05, "H2": 0.04, "H3": -0.01, "H4": -0.01, "H5": 0.02, "H6": -0.01, "H7": 0.0, "H8": 0.02, "H9": 0.01, "H10": -0.01, "H11": 0.04, "H12": -0.02, "H13": -0.01, "H14": 0.0, "H15": -0.01, "H16": 0.03, "H17": 0.0, "H18": 0.62, "H19": -0.02, "H20": -0.01, "H21": 0.04, "O1": -1.18, "O2": -0.75}, "mean_basin_volumes_Å3": {"C": 8.1, "H": 6.5, "O": 15.4, "N": 11.6}}, "structure": {"cell": {"a": 5.369, "b": 8.069, "c": 13.737, "alpha": 96.32, "beta": 99.91, "gamma": 104.83}, "sites": [["C", "2i", 0.0427, 0.1022, 0.1478], ["C", "2i", 0.0836, 0.9397, 0.1835], ["C", "2i", 0.206, 0.3754, 0.0715], ["C", "2i", 0.2123, 0.1947, 0.0838], ["C", "2i", 0.258, 0.6701, 0.6076], ["C", "2i", 0.2577, 0.3983, 0.6871], ["C", "2i", 0.3041, 0.0937, 0.3627], ["C", "2i", 0.3374, 0.5037, 0.1692], ["C", "2i", 0.3284, 0.9831, 0.2688], ["C", "2i", 0.3626, 0.511, 0.6124], ["C", "2i", 0.3713, 0.4838, 0.7964], ["C", "2i", 0.4288, 0.8184, 0.5669], ["H", "2i", -0.0008, 0.3743, 0.0515], ["H", "2i", 0.0934, 0.1214, 0.7905], ["H", "2i", 0.042, 0.3689, 0.6723], ["H", "2i", 0.0589, 0.6289, 0.5609], ["H", "2i", 0.1037, 0.8497, 0.1217], ["H", "2i", 0.1721, 0.0116, 0.4019], ["H", "2i", 0.2081, 0.1926, 0.3415], ["H", "2i", 0.2354, 0.7198, 0.6818], ["H", "2i", 0.2275, 0.4637, 0.2267], ["H", "2i", 0.2596, 0.4114, 0.8454], ["H", "2i", 0.3029, 0.4153, 0.0109], ["H", "2i", 0.301, 0.2728, 0.6745], ["H", "2i", 0.3117, 0.4327, 0.5378], ["H", "2i", 0.3152, 0.6315, 0.1574], ["H", "2i", 0.3226, 0.9161, 0.5545], ["H", "2i", 0.3422, 0.6133, 0.8069], ["H", "2i", 0.3591, 0.8607, 0.2882], ["H", "2i", 0.4248, 0.9013, 0.0418], ["H", "2i", 0.4217, 0.4488, 0.3682], ["H", "2i", 0.4585, 0.7694, 0.4934], ["H", "2i", 0.5014, 0.0477, 0.2413], ["O", "2i", 0.1232, 0.8334, 0.8268], ["O", "2i", 0.493, 0.1891, 0.9808], ["N", "2i", 0.3465, 0.1067, 0.043]], "relaxed_in": "r²SCAN+rVV10", "starting_structure": "a measured one from the Crystallography Open Database"}, "ground_state": {"method": "r²SCAN+rVV10", "program": "our DFT code", "energy_above_hull_meV_per_atom": 152, "magnetic_order": "none"}, "notes_on_the_results": {"notes": ["The remaining notes are on the crystal's structure and ground state.", "Its volume ends 5% smaller than in the measured structure from which it began. The calculation leaves out thermal and zero-point expansion."]}, "run_times": {"this_property": ["Our DFT code, r²SCAN+rVV10 single point with Bader charges (72 atoms, 84 k-points): 32 s on 16 vCPUs (AMD EPYC)."]}}